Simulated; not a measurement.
{"formula": "Y2Co3Ru", "space_group": "R-3m", "property": "magnetic ground state among collinear orders", "method": {"name": "r²SCAN", "program": "dft", "known_error": "On metals of V to Ni other than oxides and halides in our tests, it told rightly whether a magnet has a net moment or is an antiferromagnet in 82 of 96, made strong magnets' net moments 14% too large on average, and gave moments to 13 of 22 that have no magnetic order. Its competing phases and elements may have used one too. Put on one zero, their energies agreed within 0.13 meV per atom in nine of ten, but about one magnetic run in fifty ended in another state."}, "notes": ["The moments are spins alone, and a site's is that within a sphere whose radius is about 0.4 of its atom's shortest bond.", "Moments that are too large can reverse the polarisation's sign, as they do in iron.", "r²SCAN puts the magnetic metals Cr, Fe and Co too low in energy beside many of their compounds, so one that has been made can seem unstable, most of all where that element is among its competing phases.", "In our tests r²SCAN made most magnetic metals' net moments too large, a few by over half. A weak moment can be several times too large, and even a large one may not be real."], "caution": "Some of these results are doubtful; see the notes after them.", "structure": {"cell": {"a": 5.202, "c": 12.482}, "sites": [["Y", "6c", 0, 0, 0.3732], ["Co", "9d", 0.5, 0, 0.5], ["Ru", "3a", 0, 0, 0]], "relaxed_in": "r²SCAN", "starting_structure": "a calculated one from the Alexandria database"}, "values": {"magnetic_order": "ferromagnetic", "kind_of_order_is_decided_in_this_method": true, "net_moment_μB_per_formula_unit": 4.42, "magnetisation_T": 0.53, "site_moments_μB": {"Y": -0.28, "Co": 1.68, "Ru": 0.94}, "spin_polarisation_at_fermi_level_percent": -34, "list_of_orders": [{"order": "parallel spins", "energy_meV_per_magnetic_atom": 0}, {"order": "spins opposed in 1/6 of the Co–Ru pairs at 2.57 Å, 1/3 of the Co–Co pairs at 2.60 Å and 1/3 at 4.42 Å (0.7 μB on Ru)", "energy_meV_per_magnetic_atom": 60}, {"order": "spins opposed in 1/3 of the Co–Ru pairs at 2.57 Å, 2/3 of the Co–Co pairs at 2.60 Å and 2/3 at 4.42 Å (0.3 μB on Ru)", "energy_meV_per_magnetic_atom": 70}]}, "ground_state": {"method": "r²SCAN", "program": "dft", "energy_above_hull_meV_per_atom": 22}, "notes_on_the_results": {"notes": ["By their coarse meshes of k-points, the list's energies can be several meV off.", "The polarisation is averaged over about 0.1 eV, and is negative since it favours the minority spin.", "The search of magnetic orders also led to another form, with space group C2/m and 16.33 Å³ per atom, which is 4 meV per atom lower. That form is ferromagnetic, with moments of up to 1.76 μB within atomic spheres.", "The opposed moments on Y are too small to count in the order's name, and over 0.5 μB they would make it ferrimagnetic.", "This is the lowest state, but for one that is told of below, found from 11 collinear starts. The list's distances and energies, per Co or Ru atom, are from rougher runs with fewer k-points, on the structure relaxed from parallel spins. With the two compared states relaxed and with the full k-points, the best other state (spins opposed in 1/3 of the Co–Ru pairs at 2.57 Å, 2/3 of Co–Co at 2.60 Å and 2/3 at 4.42 Å) lies 40 meV per Co or Ru atom higher. The list leaves out further states, from +94 up.", "The best other state, which lay at +70 meV per Co or Ru atom in the rougher runs, has relaxed into a structure that differs from the ground state's by a strain of up to 5.3% and shifts of up to 0.02 Å. A start with parallel spins that is relaxed from there ends in another form, 4 meV per atom below the one whose results are given here. So the difference between the orders holds a change of structure, and isn't only a coupling of the spins.", "The ground state leaves out spin–orbit coupling, which is strong on Ru, and can change or remove the moments, and with them the order and any gap."]}}